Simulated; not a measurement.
{"formula": "Sc2Rh4ZnIn", "space_group": "P4/mmm", "property": "plasma frequency and Fermi velocity", "method": {"name": "r²SCAN", "program": "The DFT code and BoltzTraP2 26.3.1", "known_error": "In our tests on 28 metals, its plasma frequencies missed the measured ones by 13% in the median and were mostly too high, most of all in the magnets Fe and FeSn, at 1.7 and 2.6 times the measured."}, "notes": ["BoltzTraP2 interpolated the bands from 168 irreducible k-points. The sums over the Fermi surface are at 300 K, without spin–orbit coupling. The plasma frequency is Drude's, unscreened. All electrons are taken to have one mean free path λ, which isn't calculated. Correlations that make electrons heavier are left out."], "structure": {"cell": {"a": 4.45, "c": 6.292}, "sites": [["Sc", "1a", 0, 0, 0], ["Sc", "1d", 0.5, 0.5, 0.5], ["Rh", "4i", 0, 0.5, 0.2577], ["Zn", "1b", 0, 0, 0.5], ["In", "1c", 0.5, 0.5, 0]], "relaxed_in": "r²SCAN", "starting_structure": "a calculated one from the Open Quantum Materials Database"}, "values": {"plasma_frequency_eV": 4.33, "rms_fermi_velocity_1e5_m_per_s": 5.8, "resistivity_times_mean_free_path_1e-16_ohm_m2": 16.1, "lowest_plasma_frequency_eV": 4.31, "highest_plasma_frequency_eV": 4.36, "resistivity_times_mean_free_path_along_best_axis_1e-16_ohm_m2": 15.9, "resistivity_times_mean_free_path_along_worst_axis_1e-16_ohm_m2": 16.1}, "ground_state": {"method": "r²SCAN", "program": "dft", "energy_above_hull_meV_per_atom": 5, "magnetic_order": "none"}, "notes_on_the_results": {"notes": ["The plasma frequency is 4.31 eV in the ab plane and 4.36 along c, with a root mean square of 4.33. On their own k-mesh, these sums have 0.33 states per eV and atom at the Fermi level.", "The resistivity times λ is 16.1 × 10⁻¹⁶ Ω m² in the ab plane and 15.9 along c, with a harmonic mean of 16.1."]}, "run_times": {"this_property": ["r²SCAN single point with band energies, 2 runs (8 atoms, 392 k-points): 16 s (bands at 72 k-points) and 18 s (bands at 168 k-points) on 4 vCPUs (AMD EPYC).", "r²SCAN single point with band energies (8 atoms, 392 k-points, bands at 320 k-points): 10 s on 16 vCPUs (AMD EPYC).", "BoltzTraP2, band interpolation and Boltzmann transport, 2 runs (8 atoms, 6 bands): 6 s (72 irreducible k-points) and 7 s (168 irreducible k-points) on 4 vCPUs (Intel Xeon).", "Together these used 5.8 vCPU-minutes."]}}